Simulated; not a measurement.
{"formula": "ZrZn2", "space_group": "P6_3/mmc", "property": "relaxed structure and formation energy", "method": {"name": "r²SCAN", "program": "dft", "known_error": "On alloys and other crystals with few anions or none in our tests, it missed measured formation enthalpies by 0.05 eV per atom and volumes by 1.5% on average. Its competing phases and elements may have used any of our builds. Put on one zero, their energies agreed within 0.13 meV per atom in nine of ten, but about one magnetic run in fifty ended in another state."}, "notes": ["A learned potential took the relaxation's first steps, and DFT finished it. No distortion of lower symmetry was looked for, except any that an order of spins or orbitals brings, so the crystal may be unstable against one.", "The hull is built from a list of measured and predicted phases of these elements, in the same method. Most of those were relaxed by a learned potential and then loosely by DFT, which in a few left the potential's cell as it was.", "In our tests the cohesive energies of 22 transition metals missed by 0.4 eV per atom on average, and a compound carries its elements' errors in proportion.", "The states at the Fermi level are averaged over about 0.1 eV.", "The formation energy is relative to ω-Zr (lower in r²SCAN than its usual form) and hcp Zn."], "structure": {"cell": {"a": 4.244, "c": 6.565}, "sites": [["Zr", "2b", 0, 0, 0.25], ["Zn", "4f", "1/3", "2/3", 0.0286]], "relaxed_in": "r²SCAN", "before_relaxation": {"source": "a calculated one from the Alexandria database", "space_group": "P6_3/mmc", "cell": {"a": 4.305, "c": 6.538}, "sites": [["Zr", "2b", 0, 0, 0.25], ["Zn", "4f", "1/3", "2/3", 0.0223]]}}, "values": {"formation_energy_eV_per_atom": -0.36, "energy_above_hull_meV_per_atom": 15, "cohesive_energy_eV_per_atom": 3.24, "band_gap_eV": 0.0, "states_at_fermi_level_per_eV_per_atom": 0.26, "unenhanced_sommerfeld_coefficient_mJ_per_K2_per_mol_of_atoms": 0.6, "density_g_per_cm3": 7.2, "volume_Å3_per_atom": 17.06, "magnetic_order": "none", "dimensions_of_bonding": 3, "is_polar": false, "nearest_neighbours_Å": {"Zn–Zn": 2.48, "Zr–Zn": 2.85}, "neighbours": {"Zr": "12 Zn (6 at 2.85 and 6 at 3.06 Å) and 2 Zr at 3.28 Å", "Zn": "4 Zn (3 at 2.48 and 1 at 2.91 Å) and 6 Zr (3 at 2.85 and 3 at 3.06 Å)"}, "lowest_mixture_of_other_formulas": [{"formula": "ZrZn3", "space_group": "P6_3/mmc", "share_of_atoms": 0.667, "formation_energy_eV_per_atom": -0.322, "structure_is_from": "the Materials Project"}, {"formula": "ZrZn", "space_group": "Pm-3m", "share_of_atoms": 0.333, "formation_energy_eV_per_atom": -0.322, "structure_is_from": "the Materials Project"}], "energy_above_that_mixture_meV_per_atom": -37}, "measured": ["Measured on ZrZn2 (cubic Laves phase (MgCu2 type), Fd-3m): Sommerfeld coefficient 12.7 mJ/(K²·mol of atoms) (zero field, heat-pulse calorimetry).", "Measured on ZrZn2 (cubic Laves, MgCu2 type, Fd-3m): Sommerfeld coefficient 12.7 mJ/(K²·mol of atoms) (zero magnetic field, low-temperature heat capacity).", "Measured on ZrZn2 (MgCu2 type, Fd-3m): Sommerfeld coefficient 12.7 mJ/(K²·mol of atoms) (low-temperature heat capacity).", "Measured on ZrZn2 (Fd-3m): band gap 0 eV (a metal, no gap).", "Measured on ZrZn2 (cubic Laves, MgCu2 type, Fd-3m): band gap 0 eV (a metal, no gap).", "Measured on ZrZn2 (cubic, Fd-3m): density 7.16 g/cm³.", "Measured on ZrZn2 (Fd-3m): formation enthalpy -148 kJ/mol (298 K).", "Measured on ZrZn2 (Fd-3m): formation enthalpy -148 kJ/mol, or -0.512 eV/atom (298 K).", "Measured on ZrZn2 (Fd-3m): volume 16.86 Å³/atom (diffraction)."], "notes_on_the_results": {"notes": ["The crystal lies 15 meV per atom above another structure of this formula, a measured one (COD 1540924) in space group Fd-3m. That structure has a formation energy of −0.374 eV per atom and 16.6 Å³ per atom, and is listed with 6 atoms in its primitive cell. On its own mesh of k-points, that structure's gap is zero in r²SCAN.", "No lower state came from starting with parallel or opposed spins.", "Its electrons could fill whole bands, but these overlap the next by at least 0.78 eV."]}, "run_times": {"relaxation_and_ground_state": ["The learned potential PET-MAD, first guess at the structure, which DFT may not use (6 atoms): 10 s on 4 vCPUs (AMD EPYC).", "r²SCAN single point, 9 runs: from 6 s (6 atoms, 486 k-points, light settings) to 14 s (12 atoms, 243 k-points, spin-polarised, light settings) on 4 vCPUs (AMD EPYC), summing to 90 s.", "r²SCAN single point, 3 runs (12 atoms, 300 k-points, spin-polarised, light settings): 10 to 15 s each on 16 vCPUs (AMD EPYC), summing to 35 s.", "r²SCAN relaxation (6 atoms, 486 k-points, 10 steps): 20 s on 4 vCPUs (AMD EPYC).", "r²SCAN single point with band energies (6 atoms, 486 k-points, bands at 188 k-points): 10 s on 4 vCPUs (AMD EPYC).", "Together these used 18 vCPU-minutes."]}}